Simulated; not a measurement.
{"formula": "ZnAsF5", "space_group": "C2/c", "property": "point defect", "of": {"defect": "Zn on As's site"}, "method": {"name": "r²SCAN supercell at one k-point, searched from several starting structures in PBEsol, corrected for its size, and set against HSE06's band edges", "program": "VASP 6.6.1, with our DFT code for the band edges and the permittivity, and pydefect 0.10.1 for the correction"}, "notes": ["Charges from +3 to −1 were calculated, in a supercell of 70 atoms whose images lie 9.5 Å apart. There, at one mean-value k-point, away from Γ, VASP relaxed 15 defect structures with PBEsol, and then, with r²SCAN, the best at each charge that the defect held. A relaxation stops, often at its first step in the second functional, once it is predicted to gain under 4 meV more in the first or 8 meV in the second, and that gain is counted. One that runs out of steps may have up to 50 meV left. The size correction (after Kumagai and Oba) uses a static permittivity of 8 to 22 by axis.", "This Zn has no valence electron left to give once the defect's charge is −1, so at +1 the further holes are on the host's atoms. Only the nearest neighbours are listed, so longer bonds may be left out.", "The remaining notes are on the crystal's structure and ground state.", "The gap of a halide in r²SCAN is typically 25 to 35% too narrow, by our tests."], "caution": "Some of these results are doubtful; see the notes after them.", "structure": {"cell": {"a": 7.144, "b": 7.391, "c": 7.218, "beta": 102.6}, "sites": [["Zn", "4a", 0, 0, 0], ["As", "4e", 0, 0.441, 0.25], ["F", "4e", 0, 0.9152, 0.25], ["F", "8f", 0.1027, 0.2704, 0.1307], ["F", "8f", 0.2216, 0.4242, 0.4632]], "relaxed_in": "r²SCAN", "starting_structure": "a calculated one from the Alexandria database"}, "values": {"stable_charges": null, "transition_levels": null, "formation_energy_with_fermi_level_at_valence_band_top_eV": null, "formation_energy_with_fermi_level_in_mid_gap_eV": null}, "ground_state": {"method": "r²SCAN", "program": "our DFT code", "energy_above_hull_meV_per_atom": 96, "magnetic_order": "none"}, "notes_on_the_results": {"notes": ["The band edges are HSE06's, by our DFT code, 6.5 eV apart. Aligned by the mean electrostatic potential, HSE06's valence-band top lies 0.81 eV below r²SCAN's, and its conduction-band bottom 0.47 eV above r²SCAN's, whose gap is 5.25 eV with the supercell's settings. Unless it is said below, a deep level stays put while those edges move, so its depth changes by that edge's shift.", "The defect's levels aren't settled, since at a charge of +3 and +2 the whole cell rearranged. Started from the same rearrangement, the perfect supercell gains nothing that matters in PBEsol, so the rearrangement is the defect's own, and reaches too far for this cell.", "The study goes on without counting those runs of the defect, so none of the numbers below is settled. That leaves no calculated state at a charge of +3 and +2, though one there may be stable. It may lie far lower, so any formation energy below may be far too high, and any charge beyond those that were calculated is a guess. As the Fermi level rises through the gap, the defect's charge goes from +1 to 0, then −1. (+1/0) isn't settled: it comes out 1.58 eV above the valence-band top and 4.96 eV below the conduction-band bottom, but would move towards the trapped hole's level by as much as that one is too deep. The crossing (+1/−1) doesn't depend on that, and lies 1.76 eV above the valence-band top. (0/−1) lies 1.95 eV above the valence-band top and 4.59 eV below the conduction-band bottom: its hole traps itself on and around one As (one with 4 F neighbours). That comes from the closed shell's own orbital, counted from the band edge, which avoids the self-interaction that spreads such a carrier. This level moves with that edge, so HSE06's shift is no part of its depth. In our tests a carrier that spreads this far over its neighbours came out 0.2 to 0.3 eV too deep in a cell of the usual size. A missing state could only deepen the acceptor level.", "At a charge of −1, it has 4 F at 1.91 Å, where As had 4 F at 1.77 to 1.96 Å, and lies 0.5 Å off the site. At a charge of +1, it has 4 F at 1.86 to 2.17 Å, where As had 4 F at 1.77 to 1.96 Å (of which 1 F is now 2.57 Å away), and lies 1.2 Å off the site, and one F atom has moved 1.8 Å towards the defect's site. At a charge of 0 the defect has the trapped hole. 38% of its orbital is on one As, with 52% in all on four F nearby. The As's 4 bonds to F, of 1.78 to 2.00 Å, shorten by between 0.04 and 0.17 Å. At one F, the angle between its two bonds opens from 132° to 140°.", "Formation energy, not settled: −0.17 eV with the Fermi level in mid-gap (−0.43 eV at the valence-band top and −3.44 eV at the conduction-band bottom), under the conditions of growth that favour the defect most, with chemical potentials, counted from the elements at 0 K, of −3.24 eV for Zn and −2.28 eV for As, in equilibrium with solid AsF₃ from the Materials Project, solid ZnF₂ from the Materials Project and solid Zn(AsF₆)₂ (structure by analogy). Under the conditions that favour it least, it costs 0.76 eV more. Where the energy is below zero, the defect would form until it had moved the Fermi level. These energies put the crystal 96 meV per atom above its competing phases of other formulas, so it is taken as level with them, which narrows the chemical potentials' range or fixes them.", "At a charge of 0 the defect can capture an electron from the conduction-band bottom, which frees 4.59 eV. Its luminescence isn't settled, since its levels aren't, so these numbers are only for information. The atoms then move, by 6.0 amu^½ Å in mass-weighted distance, and give 2.20 eV to phonons, so the emission peaks at 2.38 eV. Of that relaxation, 0.60 eV is the correction for the cell's size, mostly for the ions' polarisation beyond it. The motion and its forces are only those within the cell. By the forces that set off that motion, the phonons' mean energy is 55 meV, and so the Huang–Rhys factor is 40. That makes the band 0.82 eV wide at half its height in the cold, and 0.92 eV at 300 K. The two states' parabolas cross 0.64 eV up, which is the classical barrier to capture without light. Any error in HSE06's gap passes into these energies.", "At a charge of +3, +2 and 0 at least one starting structure didn't settle, or rearranged the whole cell, and is left out.", "These further numbers aren't settled. States at a charge of +3 and +2 aren't counted, since the whole cell rearranged. If they are counted, then by r²SCAN's own states, at +3, +2, +1, 0 and −1, without the trapped one, (+3/−1) lies 2.32 eV above the valence-band top, and the uncounted state at a charge of +2 misses being stable by 1.97 eV.", "The remaining notes are on the crystal's structure and ground state.", "The crystal's relaxation moved far from the starting structure."], "on_the_method": {"known_error": "This sort of defect wasn't checked systematically, but donors' levels deeper than 0.1 eV were 0.4 eV from measured ones on average, and anion vacancies' 0.6 eV; formation energies were 0.5 eV off for Schottky and Frenkel pairs, nearly all in halides, and a like calculation of neutral oxygen vacancies was 0.8 eV off."}}, "run_times": {"this_property": ["Our DFT code, r²SCAN single point (14 atoms, 50 k-points): 13 s on 4 vCPUs (Intel Xeon).", "Our DFT code, r²SCAN single point (14 atoms, 240 k-points): 5 s on 16 vCPUs (AMD EPYC).", "Our DFT code, HSE06 single point with band energies (14 atoms, 45 k-points, bands at 6 k-points): 44 s on 16 vCPUs (AMD EPYC).", "Our DFT code, r²SCAN single point with band energies (14 atoms, 96 k-points, bands at 4 k-points): 29 s on 4 vCPUs (Intel Xeon).", "Our DFT code, r²SCAN DFPT Γ-point phonons, permittivity and Born charges with their ground state (14 atoms, 50 k-points, further k-points of its own for the field's response): 20 s on 16 vCPUs (AMD EPYC).", "pydefect, finite-size charge corrections, 26 runs: 2 to 4 s each on 4 vCPUs (AMD EPYC), summing to 67 s.", "Its runs, timed or not, include those on the perfect crystal, and any on an element, but not those behind its hull of competing phases."]}}